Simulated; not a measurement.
{"formula": "CaNi4Ir2", "space_group": "I4/mmm", "property": "plasma frequency and Fermi velocity", "method": {"name": "r²SCAN", "program": "The DFT code and BoltzTraP2 26.3.1", "known_error": "In our tests on 28 metals, its plasma frequencies missed the measured ones by 13% in the median and were mostly too high, most of all in the magnets Fe and FeSn, at 1.7 and 2.6 times the measured."}, "notes": ["BoltzTraP2 interpolated the bands from 273 irreducible k-points. The sums over the Fermi surface are at 300 K, without spin–orbit coupling. The plasma frequency is Drude's, unscreened. All electrons are taken to have one mean free path λ, which isn't calculated. Correlations that make electrons heavier are left out.", "These are the figures of the magnetic order that is given, and can change much with that order."], "caution": "The crystal's structure or ground state is in some doubt; see the notes after the results.", "structure": {"cell": {"a": 6.167, "c": 5.057}, "sites": [["Ca", "2a", 0, 0, 0], ["Ni", "8h", 0.3069, 0.3069, 0], ["Ir", "4d", 0, 0.5, 0.25]], "relaxed_in": "r²SCAN", "starting_structure": "a calculated one from the Alexandria database"}, "values": {"plasma_frequency_eV": 3.8, "rms_fermi_velocity_1e5_m_per_s": 3.37, "resistivity_times_mean_free_path_1e-16_ohm_m2": 12.4, "lowest_plasma_frequency_eV": 2.99, "highest_plasma_frequency_eV": 5.05, "resistivity_times_mean_free_path_along_best_axis_1e-16_ohm_m2": 8.17, "resistivity_times_mean_free_path_along_worst_axis_1e-16_ohm_m2": 16.8}, "ground_state": {"method": "r²SCAN", "program": "dft", "energy_above_hull_meV_per_atom": 102, "magnetic_order": "antiferromagnetic", "kind_of_order_is_decided_in_this_method": false}, "notes_on_the_results": {"notes": ["The plasma frequency is 2.99 eV in the ab plane and 5.05 along c, with a root mean square of 3.80. On their own k-mesh, these sums have 0.67 states per eV and atom at the Fermi level.", "The resistivity times λ is 16.8 × 10⁻¹⁶ Ω m² in the ab plane and 8.17 along c, with a harmonic mean of 12.4.", "The remaining notes are on the crystal's structure and ground state.", "The magnetic order is undecided, since the lowest states are too close to rank with confidence. Only some starts reach its moments, and DFT often gives such a metal moments that the real one lacks, so this one's may not be real.", "Spin–orbit coupling takes the ground state's largest spin moment from 0.33 to 0.23 μB."]}, "run_times": {"this_property": ["r²SCAN single point with band energies, 5 runs (14 atoms, 500 k-points, spin-polarised): from 29 s (bands at 54 k-points) to 58 s (bands at 320 k-points) on 16 vCPUs (AMD EPYC), summing to 3.4 min.", "BoltzTraP2, band interpolation and Boltzmann transport, 3 runs (14 atoms, 24 bands): from 9 s (273 irreducible k-points) to 12 s (120 irreducible k-points) on 4 vCPUs (AMD EPYC), summing to 31 s.", "Together these used 57 vCPU-minutes."]}}